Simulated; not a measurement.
{"formula": "La7Sn3C2", "space_group": "Cmmm", "property": "Mössbauer parameters", "of": {"nucleus": "119Sn"}, "method": {"name": "r²SCAN", "program": "dft", "known_error": "In our tests its isomer shifts missed 27 measured ones by 0.12 mm/s on average, and its splittings were typically a quarter off, and too large for tin(II)."}, "notes": ["The parameters are for atoms at rest. Velocities are for the γ ray of 23.87 keV. The splitting has the sign of eQVzz, for the excited level's tabulated quadrupole moment Q of −132 mb (Stone, IAEA, INDC(NDS)-0833, 2021). A site's number counts its element's sites in the structure's order.", "The isomer shift is against CaSnO₃ or SnO₂, from the density at the nucleus by a straight line that is fitted to the measured shifts of 27 sites. How well it ranks similar crystals hasn't been tested.", "Spin–orbit coupling is left out, which can move the gradients at and beside Sn. In our tests it moved some heavy elements' by next to nothing, and Bi's in Bi₂Se₃ by over half."], "values": {"sites": {"Sn1": {"isomer_shift_mm_per_s": 1.79, "quadrupole_splitting_mm_per_s": -0.06, "Vzz_1e21_V_per_m2": 0.74, "asymmetry": 0.29, "Vzz_axis": "along a"}, "Sn2": {"isomer_shift_mm_per_s": 1.93, "quadrupole_splitting_mm_per_s": -0.44, "Vzz_1e21_V_per_m2": 5.04, "asymmetry": 0.6, "Vzz_axis": "along b"}}, "mean_isomer_shift_mm_per_s": 1.88}, "structure": {"cell": {"a": 5.263, "b": 26.17, "c": 5.055}, "sites": [["La", "2a", 0, 0, 0], ["La", "4i", 0, 0.2013, 0], ["La", "4i", 0, 0.3966, 0], ["La", "4j", 0, 0.0956, 0.5], ["Sn", "2c", 0.5, 0, 0.5], ["Sn", "4j", 0, 0.3113, 0.5], ["C", "4i", 0, 0.1061, 0]], "relaxed_in": "r²SCAN", "starting_structure": "a calculated one from the Alexandria database"}, "ground_state": {"method": "r²SCAN", "program": "dft", "energy_above_hull_meV_per_atom": 48, "magnetic_order": "none"}, "notes_on_the_results": {"notes": ["At Sn1, a coarser mesh of k-points changes the quadrupole splitting by 0.01 mm/s.", "By Löwdin's projections, Sn1's valence shell holds 1.42 s and 3.19 p electrons, of which the p orbital along the axis of Vzz holds 1.05 electrons, and the two across it 1.07 each on average; Sn2's valence shell holds 1.45 s and 3.07 p electrons, of which the p orbital along the axis of Vzz holds 0.98 electrons, and the two across it 1.05 each on average. These counts move charge from anions to cations, so they compare only between sites with like neighbours, and to about 0.03 electron. In our tests an imbalance of under 0.2 electron followed the gradient poorly. In a few test crystals an s electron was worth about +3.6 mm/s of shift, and a p electron −0.4."]}, "run_times": {"this_property": ["r²SCAN single point with electric field gradients (12 atoms, 560 k-points): 19 s on 16 vCPUs (AMD EPYC).", "r²SCAN single point with electric field gradients (12 atoms, 240 k-points): 32 s on 4 vCPUs (AMD EPYC).", "r²SCAN single point (12 atoms, 240 k-points): 47 s on 4 vCPUs (AMD EPYC).", "Together these used 10 vCPU-minutes."]}}